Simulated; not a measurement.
{"formula": "BaCO3", "space_group": "Pmmn", "property": "point defect", "of": {"defect": "interstitial Li"}, "method": {"name": "HSE06 supercell at one k-point, with the atoms held where r²SCAN left them after a search in PBEsol, and corrected for its size", "program": "VASP 6.6.1, with our DFT code for the band gap and the permittivities, and pydefect 0.10.1 for the correction"}, "notes": ["Charges from +1 to −1 were calculated, in a supercell of 80 atoms whose images lie 10.8 Å apart. There, at one mean-value k-point, away from Γ, VASP relaxed seven defect structures with PBEsol, and then, with r²SCAN, the best at each charge that the defect held. A relaxation stops, often at its first step in the second functional, once it is predicted to gain under 4 meV more in the first or 8 meV in the second, and that gain is counted. One that runs out of steps may have up to 50 meV left. The size correction (after Kumagai and Oba) uses a static permittivity of 10.7 to 15.8 by axis.", "Only its likeliest places were calculated, so a lower one may have been missed. Only the nearest neighbours are listed, so longer bonds may be left out.", "The remaining notes are on the crystal's structure and ground state.", "The gap in r²SCAN is typically 20 to 30% too narrow, by our tests."], "caution": "Some of these results are doubtful; see the notes after them.", "values": {"host_band_gap_eV": 6.47, "stable_charges": [1, 0], "further_charges_may_be_stable": true, "transition_levels": [{"charges": "+1/0", "above_valence_band_eV": 4.93, "below_conduction_band_eV": 1.54}]}, "structure": {"origin_choice": 2, "cell": {"a": 5.188, "b": 5.539, "c": 4.627}, "sites": [["Ba", "2a", 0.25, 0.25, 0.1226], ["C", "2b", 0.25, 0.75, 0.4952], ["O", "2b", 0.25, 0.75, 0.216], ["O", "4e", 0.25, 0.5486, 0.6342]], "relaxed_in": "r²SCAN", "starting_structure": "a calculated one from the Materials Cloud three-dimensional crystals database, as copied in the data set Massive Atomic Diversity"}, "ground_state": {"method": "r²SCAN", "program": "our DFT code", "energy_above_hull_meV_per_atom": 47, "magnetic_order": "none"}, "notes_on_the_results": {"notes": ["VASP then ran HSE06 on three of the defect's structures and on the perfect cell, with the atoms held. Those are the states that were stable in r²SCAN or might become so, and the hybrid hasn't tested any other charge. The valence-band top is the perfect cell's highest level, moved by r²SCAN's step from its k-point to the true top, and the gap of 6.5 eV is HSE06's by our DFT code.", "The study in r²SCAN has these doubts. A charge more negative than 0 would be unusual for this defect, and isn't counted. Whether a charge more negative than 0 is stable isn't known, since that turns on an energy that this method can't give. The hybrid ran only on its structures, so a level beside a charge of −1 isn't settled here either.", "As the Fermi level rises through the gap, the defect's charge seems to go from +1 to 0, then −1. (+1/0) lies 4.93 eV above the valence-band top and 1.54 eV below the conduction-band bottom. (0/−1) isn't settled, and came out 5.05 eV above the valence-band top and 1.43 eV below the conduction-band bottom.", "Counting from the valence-band top, the study from r²SCAN's energies, in the same gap, has (+1/0) at 4.74 eV; (0/−1) at 4.98 eV. Not all of that study's levels are settled.", "At a charge of +1, it has 3 O at 1.77 to 1.88 Å and 1 C at 2.04 Å. At a charge of 0, with one unpaired electron and 51% of the atoms' spin on one C, it has 5 O at 1.89 to 2.17 Å and 1 C at 1.95 Å. At a charge of −1, it has 5 O at 1.84 to 2.00 Å and 1 C at 1.96 Å.", "At a charge of −1 the defect has more electrons than its kind usually holds. The extra electrons may be trapped on the host's atoms beside it, and no run shows whether they would be lower if trapped far away.", "HSE06 often makes so wide a gap too narrow, by a few tenths of an eV or, in the widest, by over 2 eV, so levels may lie further from one edge or both than is given, and one just inside the true gap may be missed.", "The remaining notes are on the crystal's structure and ground state.", "The crystal lies 47 meV per atom above another structure of this formula, a measured one (COD 9013804) in space group Pnma."], "on_the_method": {"known_error": "This sort of defect wasn't checked systematically, but donors' levels deeper than 0.1 eV were 0.3 eV from measured ones on average, and anion vacancies' 0.5 eV."}}, "run_times": {"this_property": ["Our DFT code, r²SCAN single point (10 atoms, 72 k-points): 6 s on 4 vCPUs (AMD EPYC).", "Our DFT code, HSE06 single point with band energies (10 atoms, 36 k-points, bands at 4 k-points): 25 s on 16 vCPUs (AMD EPYC).", "Our DFT code, r²SCAN single point with band energies (10 atoms, 192 k-points, bands at 4 k-points): 10 s on 4 vCPUs (AMD EPYC).", "Our DFT code, r²SCAN DFPT Γ-point phonons, permittivity and Born charges with their ground state (10 atoms, 72 k-points, further k-points of its own for the field's response): 20 s on 16 vCPUs (AMD EPYC).", "pydefect, finite-size charge corrections, 9 runs: 2 to 3 s each on 4 vCPUs (AMD EPYC), summing to 19 s.", "Its runs, timed or not, include those on the perfect crystal, and the semilocal search for the defect's structures."]}}